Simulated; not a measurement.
{"formula": "TeO2", "space_group": "Fdd2", "property": "effective masses", "method": {"name": "r²SCAN without spin–orbit coupling or phonons, as the bare bands' conductivity masses, averaged over each edge's carriers at 300 K", "program": "The DFT code and BoltzTraP2 26.3.1", "known_error": "In our tests against HSE06 with spin–orbit coupling, r²SCAN's mean masses were 8% off for the electrons of 12 semiconductors and 13% off for the holes of nine, which were mostly too light."}, "notes": ["A carrier's mass is the harmonic mean over directions.", "The distance to the next band is the least at one k-point, among the states within 0.1 eV of the edge.", "Spin–orbit coupling on its heavy atoms can change the masses markedly.", "Coordinates of k are in the reciprocal axes of the conventional cell.", "The remaining notes are on the crystal's structure and ground state.", "The gap in r²SCAN is typically 20 to 30% too narrow, by our tests."], "values": {"electron_mass_mₑ": 0.7, "electron_masses_by_direction_mₑ": {"along b": 0.61, "along a": 0.7, "along c": 0.83}, "electron_density_of_states_mass_mₑ": 0.69, "effective_density_of_conduction_states_at_300_K_per_cm3": 1.4e+19, "conduction_bottom_at": "Γ", "distance_to_the_next_conduction_band_eV": 0.76, "hole_mass_mₑ": 2.2, "hole_masses_by_direction_mₑ": {"along c": 1.2, "along b": 2.8, "along a": 5.5}, "hole_density_of_states_mass_mₑ": 5.7, "effective_density_of_valence_states_at_300_K_per_cm3": 3.4e+20, "valence_top_at": "near k = (0.27, 1, 0.45)", "distance_to_the_next_valence_band_eV": 0.0}, "structure": {"cell": {"a": 8.207, "b": 10.389, "c": 4.496}, "sites": [["Te", "8a", 0, 0, 0], ["O", "16b", 0.1015, 0.1879, 0.9641]], "relaxed_in": "r²SCAN", "starting_structure": "a calculated one from the Alexandria database"}, "ground_state": {"method": "r²SCAN", "program": "dft", "energy_above_hull_meV_per_atom": 14, "magnetic_order": "none"}, "notes_on_the_results": {"notes": ["The remaining notes are on the crystal's structure and ground state.", "The crystal lies 14 meV per atom above another structure of this formula, a measured one (COD 1530871) in space group P4_32_12."]}, "run_times": {"this_property": ["r²SCAN single point with band energies, 5 runs (6 atoms, 5×5×5 k-mesh): from 8 s (bands at 253 k-points) to 20 s (bands at 286 k-points) on 4 vCPUs (AMD EPYC), summing to 60 s.", "BoltzTraP2, band interpolation and Boltzmann transport (6 atoms, 4 bands, 598 irreducible k-points): 8 s on 4 vCPUs (AMD EPYC).", "Together these used 4.5 vCPU-minutes."]}}